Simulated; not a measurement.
{"formula": "CaAl2P2", "space_group": "P6_3/mmc", "property": "orbital make-up of the electronic states", "method": {"name": "r²SCAN, with Löwdin's projections of the states", "program": "our DFT code", "known_error": "In our tests on 61 crystals, our DFT code and VASP agreed within 0.05 eV on a centre and 1 point on a share nine times in ten, but another choice of orbitals often changes a share by 10 to 60% of itself, and typically moves a centre by 0.1 eV, or by 0.3 for an early metal's d and 0.7 for a metal's p."}, "notes": ["Our DFT code projects the states on free atoms' orbitals, made orthogonal by Löwdin's method, and our own script averages over energy, so counts and shares are approximate.", "A shell's centre is the mean energy of the middle 80% of its filled states, over all its element's atoms, and its marks are the means around their 10% and 90% points. Its count includes its share of the bonds, so a formally empty shell has one too.", "Energies are from the valence-band top, and states are counted down to −17 eV. A shell may have gaps between its marks, so its centre is a mean and needn't be a level. Weight in a distant band can pull a mark far out, and the centre too.", "The shares of the highest filled and the lowest empty state are means over any states that are degenerate with them. Those within 0.3 eV can differ, since a flatter band nearby can outweigh that state.", "The rest of the states lies in shells that aren't named, such as most elements' outer s, or in no orbital, as between the atoms. Most metals' empty p shells aren't projected on, so their neighbours' counts and shares take in part of that weight.", "The empty d shell of Ca is projected on for the shares, and not for the counts.", "The d shell of Ca is wide enough to take in part of the neighbours' states, so its weight in the filled states can be too high."], "values": {"filled_shells": {"Al 3p": {"electrons_per_atom": 1.9, "centre_eV": null, "lower_mark_eV": null, "upper_mark_eV": -1.6}, "P 3p": {"electrons_per_atom": 4.3, "centre_eV": -3.61, "lower_mark_eV": -6.2, "upper_mark_eV": -1.9}}, "shares_within_0.3_eV_of_the_valence_band_top_percent": {"P 3p": 61, "Al 3p": 21, "Ca 3d": 5, "the rest": 13}, "shares_within_0.3_eV_of_the_conduction_band_bottom_percent": {"Ca 3d": 48, "P 3p": 14, "Al 3p": 13, "the rest": 26}, "shares_of_the_highest_filled_state_percent": {"P 3p": 67, "Al 3p": 20, "the rest": 13}, "shares_of_the_lowest_empty_state_percent": {"Ca 3d": 44, "P 3p": 14, "Al 3p": 10, "the rest": 32}}, "structure": {"cell": {"a": 3.833, "c": 16.77}, "sites": [["Ca", "2a", 0, 0, 0], ["Al", "4f", "1/3", "2/3", 0.1729], ["P", "4f", "1/3", "2/3", 0.6132]], "relaxed_in": "r²SCAN", "starting_structure": "a calculated one, made by putting other elements into a structure from the Materials Project or the Crystallography Open Database and relaxing it with the learned potential PET-OMat"}, "ground_state": {"method": "r²SCAN", "program": "our DFT code", "energy_above_hull_meV_per_atom": 25, "magnetic_order": "none"}, "notes_on_the_results": {"notes": ["Part of Al 3p lies far down, among the s bands, which pull its lower mark down to −11.4 eV, and can pull its centre too, which comes out at −4.77 eV, so neither is given as a value.", "The remaining notes are on the crystal's structure and ground state.", "At its size, the gap in r²SCAN is typically 20 to 40% too narrow, by our tests, and can be under half the real one."]}, "run_times": {"this_property": ["Our DFT code, r²SCAN single point with density of states, 2 runs (10 atoms, 243 k-points, 1,156-point k-mesh for the density of states): 7 to 8 s each on 16 vCPUs (AMD EPYC).", "Of these, the runs added for the analysis of the shells (methods run: r²SCAN) used 1.9 vCPU-minutes.", "Of these, the runs added for the analysis of the band edges (methods run: r²SCAN) used 2.1 vCPU-minutes.", "A calculation may also rest on runs that weren't added for it."]}}